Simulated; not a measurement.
{"formula": "Sr2Pd2Al", "space_group": "C2/c", "property": "orbital make-up of the electronic states", "method": {"name": "r²SCAN, with Löwdin's projections of the states", "program": "our DFT code", "known_error": "In our tests on 61 crystals, our DFT code and VASP agreed within 0.05 eV on a centre and 1 point on a share nine times in ten, but another choice of orbitals often changes a share by 10 to 60% of itself, and typically moves a centre by 0.1 eV, or by 0.3 for an early metal's d and 0.7 for a metal's p."}, "notes": ["Our DFT code projects the states on free atoms' orbitals, made orthogonal by Löwdin's method, and our own script averages over energy, so counts and shares are approximate.", "A shell's centre is the mean energy of the middle 80% of its filled states, over all its element's atoms, and its marks are the means around their 10% and 90% points. Its count includes its share of the bonds, so a formally empty shell has one too.", "Energies are from the Fermi level, and states are counted down to −12 eV, or −17 for Al 3p. A shell may have gaps between its marks, so its centre is a mean and needn't be a level. Weight in a distant band can pull a mark far out, and the centre too.", "Densities of states are of both spins, and are converged to about 5%, except beside narrow peaks and in dips. Those at the Fermi level are averaged over about 0.1 eV, so beside a steep edge they take in its tail.", "The rest of the states lies in shells that aren't named, such as most elements' outer s, or in no orbital, as between the atoms. Most metals' empty p shells aren't projected on, so their neighbours' counts and shares take in part of that weight.", "The empty d shell of Sr is projected on for the shares, and not for the counts.", "The d shell of Sr is wide enough to take in part of the neighbours' states, so its weight at the Fermi level can be too high."], "values": {"filled_shells": {"Pd 4d": {"electrons_per_atom": 9.5, "centre_eV": -3.15, "lower_mark_eV": -4.0, "upper_mark_eV": -2.3}, "Al 3p": {"electrons_per_atom": 2.6, "centre_eV": -2.17, "lower_mark_eV": -4.2, "upper_mark_eV": -0.3}}, "states_at_the_fermi_level_per_eV_per_atom": 0.24, "mean_states_per_eV_per_atom_in_ranges_from_the_fermi_level": {"−1.5 to 0 eV": 0.41, "−0.3 to 0 eV": 0.41, "0 to 0.3 eV": 0.29, "0 to 1.5 eV": 0.55}, "shares_at_the_fermi_level_percent": {"Al 3p": 32, "Sr 4d": 32, "Pd 4d": 13, "the rest": 23}, "states_at_the_fermi_level_per_eV_per_atom_of_its_element": {"Sr 4d": 0.19, "Pd 4d": 0.077, "Al 3p": 0.39}}, "structure": {"cell": {"a": 10.296, "b": 6.078, "c": 7.981, "beta": 102.22}, "sites": [["Sr", "8f", 0.1504, 0.1276, 0.1481], ["Pd", "8f", 0.1233, 0.372, 0.5044], ["Al", "4e", 0, 0.6072, 0.25]], "relaxed_in": "r²SCAN", "starting_structure": "a calculated one from the Open Quantum Materials Database"}, "ground_state": {"method": "r²SCAN", "program": "our DFT code", "energy_above_hull_meV_per_atom": 0, "magnetic_order": "none"}, "notes_on_the_results": {"notes": ["Within 1.5 eV of the Fermi level the density of states, per eV and atom and averaged over about 0.1 eV, is highest (0.85) at the upper end of that range. Within 1.5 eV of the Fermi level it is lowest (0.23) at +0.05 eV."]}, "run_times": {"this_property": ["Our DFT code, r²SCAN single point with density of states, 2 runs (10 atoms, 245 k-points, 1,521-point k-mesh for the density of states): 36 to 42 s each on 16 vCPUs (AMD EPYC).", "Of these, the runs added for the analysis of the shells (methods run: r²SCAN) used 9.6 vCPU-minutes.", "Of these, the runs added for the analysis of the Fermi level (methods run: r²SCAN) used 11 vCPU-minutes.", "A calculation may also rest on runs that weren't added for it."]}}